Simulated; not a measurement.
{"formula": "Rb3Sb", "space_group": "P6_3/mmc", "property": "point defect", "of": {"defect": "Sr on Rb's site", "site": ["Rb", "2b", 0, 0, 0.25]}, "method": {"name": "r²SCAN+rVV10 supercell at one k-point, searched from several starting structures in PBEsol, corrected for its size, and set against HSE06's band edges", "program": "VASP 6.6.1, with our DFT code for the band edges and the permittivity, and pydefect 0.10.1 for the correction"}, "notes": ["Charges from +1 to −1 were calculated, in a supercell of 48 atoms whose images lie 10.9 Å apart. There, at one mean-value k-point, away from Γ, VASP relaxed eleven defect structures with PBEsol, and then, with r²SCAN+rVV10, the best at each charge that the defect held. A relaxation stops, often at its first step in the second functional, once it is predicted to gain under 4 meV more in the first or 8 meV in the second, and that gain is counted. One that runs out of steps may have up to 50 meV left. The size correction (after Kumagai and Oba) uses a static permittivity of 9.8 to 15.9 by axis. Of two sites it is on the one that is lowest at a charge of +1, by 0.11 eV in PBEsol. Its other charges were started only there, and on another site its levels may differ.", "Only the nearest neighbours are listed, so longer bonds may be left out."], "caution": "Some of these results are doubtful; see the notes after them.", "values": {"host_band_gap_eV": 0.65, "stable_charges": [1, 0], "transition_levels": [{"charges": "+1/0", "above_valence_band_eV": 0.63, "below_conduction_band_eV": 0.02, "kind": "shallow donor"}], "formation_energy_with_fermi_level_at_valence_band_top_eV": {"+1": -0.37, "0": 0.26}, "formation_energy_with_fermi_level_in_mid_gap_eV": -0.05, "growth_for_these_energies": {"favours_the_defect": "most", "chemical_potentials_from_elements_at_0_K_eV": {"Sr": -0.89, "Rb": 0.0}, "in_equilibrium_with": ["elemental Rb", "solid RbSrSb from OQMD"]}}, "structure": {"cell": {"a": 6.306, "c": 11.124}, "sites": [["Rb", "2b", 0, 0, 0.25], ["Rb", "4f", "1/3", "2/3", 0.5837], ["Sb", "2c", "1/3", "2/3", 0.25]], "relaxed_in": "r²SCAN+rVV10", "starting_structure": "a calculated one from the Materials Project"}, "ground_state": {"method": "r²SCAN+rVV10", "program": "our DFT code", "energy_above_hull_meV_per_atom": 0, "magnetic_order": "none"}, "notes_on_the_results": {"notes": ["Aligned by the mean electrostatic potential, HSE06's valence-band top lies 0.20 eV below r²SCAN+rVV10's, and its conduction-band bottom 0.05 eV above r²SCAN+rVV10's, whose gap is 0.40 eV with the supercell's settings. These values leave out spin–orbit coupling, which narrows the ground state's gap by 0.03 eV. Unless it is said below, a deep level stays put while those edges move, so its depth changes by that edge's shift.", "The level (+1/0) is shallow: no deeper state of its electron was found by a search that began in PBEsol, and a hydrogen-like model with a calculated band mass of 0.17 free-electron masses binds it by roughly 0.017 eV.", "At a charge of +1, it has 3 Sb at 3.32 Å and 6 Rb at 4.17 Å, where Rb had 3 Sb at 3.64 Å and 6 Rb at 4.08 Å.", "With the Fermi level at the valence-band top, the formation energy is 1.85 eV at a charge of −1. By these runs that charge is never stable, and in a larger cell the defect may not keep it.", "With the Fermi level less than 0.37 eV above the valence-band top its energy is below zero, so it would form until it had pushed the Fermi level back.", "Another form of this crystal is 3 meV per atom lower, so this one may be unstable to a distortion that this supercell can't hold.", "The remaining notes are on the crystal's structure and ground state.", "In r²SCAN+rVV10, a gap as narrow as this crystal's is often half the real one, or less."], "on_the_method": {"known_error": "Twenty donors' levels were 0.15 eV from measured ones on average, but the seven deeper than 0.1 eV were 0.4 off and the worst 1.4; formation energies were 0.5 eV off for Schottky and Frenkel pairs, nearly all in halides, and a like calculation of neutral oxygen vacancies was 0.8 eV off."}}, "run_times": {"this_property": ["Our DFT code, r²SCAN single point, 2 runs (8 atoms): 7 s (32 k-points) and 16 s (144 k-points) on 4 vCPUs (AMD EPYC).", "Our DFT code, r²SCAN single point with band energies, 2 runs (8 atoms, 75 k-points): 15 s (bands at 39 k-points) and 23 s (bands at 56 k-points) on 4 vCPUs (AMD EPYC).", "Our DFT code, HSE06 single point with band energies (8 atoms, 75 k-points, bands at 3 k-points): 1.8 min on 16 vCPUs (AMD EPYC).", "Our DFT code, r²SCAN single point with band energies (8 atoms, 75 k-points, bands at 4 k-points): 8 s on 4 vCPUs (AMD EPYC).", "Our DFT code, r²SCAN DFPT Γ-point phonons, permittivity and Born charges with their ground state (8 atoms, 144 k-points, further k-points of its own for the field's response): 70 s on 16 vCPUs (AMD EPYC).", "Our DFT code, r²SCAN DFPT Γ-point phonons with their ground state (8 atoms, 600 k-points): 84 s on 16 vCPUs (AMD EPYC).", "pydefect, finite-size charge corrections, 11 runs: 2 to 4 s each on 4 vCPUs, summing to 32 s.", "Its runs, timed or not, include those on the perfect crystal, and any on an element, but not those behind its hull of competing phases."]}}